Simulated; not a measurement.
{"formula": "InGaP2", "space_group": "P-4m2", "property": "barrier to an ion's migration", "of": {"ion": "In", "charge": 3, "mechanism": "vacancy", "path": "the easiest that leads in all three directions"}, "method": {"name": "r²SCAN in a supercell, on paths from nudged elastic bands in the learned potential PET-MAD", "program": "The DFT code, with UPET 0.3.1 and ASE 3.30 for the paths"}, "notes": ["The barrier is the least energy, above the lowest form of one isolated vacancy, at which the hops that were found join into one network in three directions. The energy to make the vacancy, its binding to other defects, and zero-point motion are left out.", "The supercell has 64 atoms and repeats every 11.4 Å, with the crystal's lattice held. The vacancy is made by removing In³⁺, against a uniform background charge, so no polaron goes with it. A real vacancy may take a lower charge than that.", "The potential's own values and the size corrections come from structures that the learned potential PET-MAD relaxed and DFT didn't. The potential was trained on r²SCAN, and has no notion of charge.", "Each energy has its own size correction, for the strain between the defect and its periodic copies, which the potential finds in a cell of 256 atoms. By a sum over point charges, the charge's interaction with its copies makes the barrier too high by about 5.2 eV divided by the static permittivity, which wasn't calculated.", "The search follows a limited number of forms and hops, and can miss a lower path.", "Fixed settings of the search for hops, unless a run says otherwise: BFGS relaxes the defect's forms to 0.015 eV/Å or for 150 steps, whichever comes first. A band starts with 5 to 9 images between its ends, and has springs of 1 eV/Å² and the improved tangent. FIRE moves it to 0.3 eV/Å or for 25 steps, and then, with its top image climbing and looser limits for the others, to 0.04 eV/Å or for 80 steps. A band that passes a resting place is split there. A top image that hasn't settled is then moved on its own, by BFGS. A hop is given up if its ends relax to other places, if over 0.12 eV/Å is left on its top image, or if an atom jumps over 2.2 Å between images. In a larger cell BFGS relaxes each form and saddle to 0.01 eV/Å or for 110 steps, with a saddle kept from moving along its band. Any band still running 120 minutes into the search is stopped, and so is any relaxation at 180 minutes.", "Fixed settings of DFT's correction of a hop: it takes up to 10 quasi-Newton steps, which start from the potential's force constants and move no atom over 0.2 Å. They end once the next is predicted to change the energy by under 0.02 eV, or 0.06 after the last that is allowed, and that change is added. A saddle whose first forces reach 0.15 eV/Å (rms) is also tested by a step off it, if any step is left.", "The remaining notes are on the crystal's structure and ground state.", "The gap in r²SCAN is typically 20 to 30% too narrow, by our tests."], "caution": "Some of these results are doubtful; see the notes after them.", "structure": {"cell": {"a": 4.002, "c": 5.718}, "sites": [["In", "1a", 0, 0, 0], ["Ga", "1c", 0.5, 0.5, 0.5], ["P", "2g", 0, 0.5, 0.2714]], "relaxed_in": "r²SCAN", "starting_structure": "an ordered model of a disordered alloy, made by putting other elements into a structure from the Materials Project or the Crystallography Open Database and relaxing it with the learned potential PET-OMat"}, "values": {"barrier_in_all_three_directions_by_its_own_sites_alone_eV": 3.55, "hops_calculated_in_DFT": [{"between": "two In sites", "length_Å": 5.72, "direction": "along c", "saddle_above_the_lowest_form_eV": 3.55}], "neighbours_of_the_moving_ion": {"at_the_limiting_saddle": "4 P at 2.47 Å and 4 Ga at 3.01 Å", "nearest_other_atom_there": "P at 4.57 Å", "nearest_P_there_had_they_not_moved": "2.39 Å", "nearest_P_when_it_is_on_its_lattice_site": "4 at 2.53 Å"}, "size_correction_in_the_barrier_eV": -0.32, "by_the_learned_potential_alone": {"barrier_in_all_three_directions_by_its_own_sites_alone_eV": 3.58, "energies_along_the_limiting_hop_without_size_correction_eV": [0.0, 0.43, 1.67, 3.01, 3.68, 3.89, 3.61, 2.89, 1.54, 0.39, 0.0], "limiting_hop_bows_by_Å": 0.0}}, "ground_state": {"method": "r²SCAN", "program": "dft", "energy_above_hull_meV_per_atom": 29, "magnetic_order": "none"}, "notes_on_the_results": {"notes": ["Only hops between In's own sites were tried, and the limiting one is 5.72 Å long, while Ga has like sites 4.02 Å from them. A path by way of those is probably lower, so this needn't be In's real barrier. In three zinc-blende alloys, an ion's barrier by such long hops was 1.7 to 2.3 times that by short ones, at a composition where it had most of the sites.", "The path also needs 1 other kind of hop, with a lower saddle, which this calculation left to the potential. The search tries no hop longer than 6.3 Å, and the 3.55 eV hop is nearly that long, so it may have missed a lower path.", "On the potential's vacancy and saddle, r²SCAN found forces of 0.13 eV/Å (rms). Relaxing them in r²SCAN moved atoms by up to 0.06 Å. That took 1 step for the vacancy and 1 step for the saddle.", "The easiest path, which crosses the crystal in the ab plane, takes 1.64 eV without a size correction, by a calculation that rests partly on structures which only the potential relaxed.", "The potential's own barrier is rough, as any over 3 eV is, since a potential learns few cells that are so squeezed.", "In the supercell the potential has 1.08 eV for the saddle that limits its own easiest path, and on the same structures, with no atom moved, a second potential, PET-OMat, has 1.06 eV.", "The remaining notes are on the crystal's structure and ground state.", "Another structure of this formula, one from Alexandria in space group I-42d, lies 17 meV per atom below the crystal."]}, "run_times": {"this_property": ["The learned potential PET-MAD, relaxations and nudged elastic bands for a vacancy's hops (63 atoms, at least 3 paths, minima and saddles relaxed again with 255 atoms): 2.3 min on 16 vCPUs (AMD EPYC).", "The learned potential PET-MAD, finite-difference Hessian to precondition DFT's steps, 2 runs (63 atoms): 40 to 51 s each on 4 vCPUs.", "r²SCAN single point, 4 runs (63 atoms, 1 k-point, charged cell): 20 to 24 s each on 4 vCPUs (AMD EPYC), summing to 90 s.", "Together these used 49 vCPU-minutes."]}}